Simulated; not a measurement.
{"material": "amorphous SiO₂/largely crystalline HfO₂ with an oxide layer of 75% Ta and 25% Ca", "family": "dipole layers between amorphous silica and largely crystalline hafnia", "design": {"dopant": "Ca", "codopant": "Ta", "share": 75}, "added_cations_1e14_per_cm2": {"Ca": 1.81, "Ta": 5.44}, "method": "Learned potentials made this structure. NEP89 quenched the two films, and PET-MAD relaxed them, and then, with every mass set to 25 u, melted the middle of the stack at 5000 K, held it at 3200 K for 4.5 ps, cooled it to 1400 K in 9 ps and then to 100 K, and relaxed it. r²SCAN at 500 eV (PAW, Γ point, dipole correction) then relaxed it for up to 12 steps, towards 0.12 eV/Å. Atoms tagged 0 stayed where the potentials put them, and those tagged 2 moved as one body. The undoped stacks' and crystalline oxides' values were calculated beforehand in the DFT code, with the same PAW files. A threshold shift is the vacuum step of a blank, which is the same stack with a layer of HfO₂, less this stack's.", "check_against_measurements": "This method missed its check: for six elements, differences between mean shifts were 0.32 V off, where 0.25 was allowed and predicting no change gives 0.44. That supports a large change's direction, and not its size. The other quantities are unchecked. No measured shift was compared for Ca.", "limits": "There is no silicon channel, gate metal or fixed charge, and the layer was put at the interface by hand. The potentials have no explicit long-range electrostatics. PET-MAD's energies favour large dipoles more than r²SCAN's do, so it probably exaggerates differences between layers. The slab's free faces can set its gap. The melt's height is fixed by an assumed volume for each oxide, which the added thickness mostly repeats.", "note": "This is one small glass. Its step scatters from glass to glass by 0.6 to 1.2 V, depending on the layer, so only the mean of many is a prediction. A state's shares are as the DFT code divides it among the atoms, and another division would give other shares.", "zero_of_the_shifts": "The blank only adds HfO₂ to HfO₂, which should shift nothing, yet its vacuum step lies 0.26 ± 0.05 V from that of the stack with no layer, for an unknown cause. So the zero of these shifts is unsure by about that much, and those from the blank were mostly more negative than the measured ones.", "threshold_shift_of_all_cells_V": {"mean": -0.268, "standard_error": 0.07, "cells": 128, "mean_from_the_stack_with_no_layer": -0.003}, "r2SCAN": {"vacuum_step_hafnia_less_silica_eV": -1.489, "slab_gap_eV": 3.595, "highest_filled_state_shares": {"Si": 0.0, "O": 0.96, "Hf": 0.04, "Ta": 0.0, "Ca": 0.0}, "lowest_empty_state_shares": {"Si": 0.0, "O": 0.34, "Hf": 0.06, "Ta": 0.59, "Ca": 0.0}, "threshold_shift_V": -0.117, "largest_force_left_eV_per_angstrom": 0.058, "dopants": {"Ca": {"effective_coordination_number": 5.39, "oxygen_bond_angstrom": 2.373, "share_of_its_oxygens_on_Si": 0.2, "share_of_its_oxygens_on_Hf": 0.5}, "Ta": {"effective_coordination_number": 4.71, "oxygen_bond_angstrom": 1.918, "share_of_its_oxygens_on_Si": 0.19, "share_of_its_oxygens_on_Hf": 0.62}}, "Si_O_Si_bridges": 45, "oxygens_on_one_Si": 6, "O_O_bonds": 0}, "structure_from_the_learned_potentials": {"cell_angstrom": [10.5, 10.5, 30.0], "elements": "Si Si O O Si O O Si O Si Si Si O O O O Si Si O O O O Si O O O O O Si O Si O O O O O Si O Si O Si O O O O O O O O O Si O Si Si Si Si O Si O O O O O Si Si O O O O O O Si O Hf O Hf O O O O O O O O O Hf O Hf Hf O O O O O O Hf Hf O Hf Hf O O O O O O Hf Hf O Hf Hf Hf O O Hf O Hf O O Hf O Hf O O Hf Hf O Hf O O O O O O Hf O O O O Hf O Hf O O O O O Ta Ta O O Ca O O O O O O O Ta O Ta O Ta Ca O O O Ta", "tags": "0110000100011010001011010101101001010110101110000001011100011110110101012221211111212112122112121111211222211121222122222222121122211122112211111111111111111111111111111", "positions_angstrom": [[4.136, 7.156, 6.59], [7.389, 10.218, 12.23], [7.799, 3.157, 11.645], [8.192, 3.64, 8.909], [0.783, 10.255, 6.242], [3.46, 0.611, 9.274], [5.888, 6.121, 8.809], [3.845, 6.592, 11.893], [10.328, 5.417, 8.187], [1.398, 2.364, 6.736], [1.23, 7.497, 6.161], [6.642, 7.423, 12.844], [8.529, 9.473, 11.31], [1.045, 3.868, 6.312], [2.57, 2.889, 10.295], [9.166, 0.664, 9.107], [3.33, 0.616, 7.667], [4.938, 7.411, 9.206], [2.205, 6.156, 15.513], [4.761, 0.127, 7.128], [5.002, 1.654, 13.553], [6.754, 9.022, 13.153], [5.347, 4.935, 7.787], [3.411, 0.827, 11.783], [4.253, 4.158, 8.696], [5.118, 6.879, 12.947], [7.31, 9.97, 7.343], [1.108, 6.25, 10.244], [8.863, 7.907, 11.051], [4.71, 5.647, 6.471], [8.775, 3.669, 10.435], [0.608, 2.029, 8.117], [0.932, 1.259, 5.607], [1.088, 0.674, 10.364], [3.703, 7.352, 8.149], [3.852, 5.074, 11.25], [5.804, 9.42, 7.412], [5.026, 2.751, 10.987], [0.041, 4.262, 14.047], [8.168, 1.87, 6.962], [10.481, 1.497, 9.512], [9.794, 10.191, 6.839], [8.141, 0.901, 13.04], [6.123, 0.419, 11.482], [2.525, 7.055, 12.582], [0.265, 6.257, 5.718], [1.03, 7.616, 7.791], [5.348, 8.243, 6.343], [2.071, 10.156, 7.26], [5.714, 8.797, 8.915], [7.937, 3.423, 7.335], [10.068, 2.708, 10.468], [8.584, 0.428, 7.586], [2.596, 1.256, 10.466], [3.95, 3.78, 10.286], [0.164, 5.845, 11.512], [6.418, 3.913, 7.158], [10.377, 4.962, 6.625], [2.784, 7.264, 5.733], [4.364, 7.528, 10.672], [7.459, 7.147, 11.46], [9.345, 5.115, 10.884], [9.573, 3.069, 13.597], [0.256, 6.779, 8.956], [4.927, 1.427, 11.956], [10.039, 7.282, 12.054], [2.973, 2.084, 7.037], [9.472, 7.64, 9.555], [0.846, 8.879, 5.391], [0.746, 4.95, 12.725], [8.918, 4.305, 6.38], [8.108, 2.534, 13.139], [3.593, 0.311, 24.545], [10.212, 7.309, 23.081], [6.079, 2.06, 22.781], [6.694, 5.648, 20.514], [6.076, 5.559, 22.788], [4.71, 7.874, 16.506], [5.988, 4.762, 18.84], [6.08, 3.791, 21.155], [7.211, 5.476, 16.451], [7.791, 7.504, 20.105], [0.827, 9.057, 22.789], [7.963, 2.231, 19.155], [0.825, 5.56, 22.795], [9.583, 6.866, 19.201], [2.724, 2.174, 19.182], [2.3, 2.06, 24.173], [3.766, 0.436, 19.463], [8.841, 3.808, 24.55], [8.802, 2.065, 22.586], [5.156, 0.26, 20.968], [2.398, 0.259, 20.932], [3.555, 2.066, 22.589], [4.947, 9.303, 18.777], [10.212, 3.809, 23.078], [1.238, 1.993, 20.569], [10.35, 0.428, 20.854], [7.739, 4.022, 17.797], [6.527, 1.919, 20.565], [6.077, 9.058, 22.786], [0.103, 7.308, 21.017], [0.86, 5.929, 18.933], [3.553, 9.057, 22.593], [3.59, 3.809, 24.548], [8.799, 5.558, 22.593], [2.298, 5.558, 24.178], [1.307, 9.026, 20.522], [5.752, 0.279, 16.04], [6.422, 8.993, 20.34], [2.298, 9.058, 24.176], [8.964, 0.427, 19.183], [8.841, 0.312, 24.54], [8.84, 7.309, 24.551], [7.548, 9.058, 24.174], [9.472, 0.101, 17.228], [10.216, 0.31, 23.073], [6.4, 3.808, 24.599], [3.55, 5.558, 22.591], [7.549, 2.06, 24.17], [3.59, 7.308, 24.546], [4.965, 0.31, 23.075], [6.402, 0.311, 24.599], [1.15, 3.808, 24.605], [1.81, 5.692, 20.644], [7.547, 5.558, 24.176], [6.449, 2.854, 16.855], [4.159, 3.724, 18.438], [1.152, 0.31, 24.599], [1.15, 7.311, 24.609], [6.399, 7.31, 24.602], [4.535, 4.843, 14.537], [2.226, 9.832, 18.553], [5.169, 1.964, 19.081], [4.962, 3.809, 23.074], [8.802, 9.055, 22.591], [0.731, 3.864, 21.004], [5.44, 7.236, 20.937], [0.828, 2.061, 22.786], [4.962, 7.307, 23.075], [4.215, 5.271, 16.987], [5.598, 6.232, 15.589], [7.347, 9.609, 18.455], [2.133, 3.931, 17.385], [2.562, 7.584, 20.167], [1.221, 3.602, 14.994], [9.508, 8.276, 14.654], [8.719, 6.944, 15.512], [0.744, 9.946, 17.274], [1.307, 8.622, 16.202], [9.825, 5.507, 14.784], [1.113, 7.605, 14.107], [3.974, 2.691, 16.052], [1.32, 1.105, 16.428], [10.385, 9.005, 18.999], [3.366, 4.779, 19.84], [7.624, 0.142, 20.723], [8.46, 5.148, 19.419], [7.157, 8.106, 16.137], [5.613, 2.086, 15.343], [7.074, 2.931, 14.308], [2.982, 4.521, 15.555], [9.418, 7.038, 17.247], [0.7, 2.733, 17.154], [2.7, 7.166, 17.646], [9.541, 3.503, 16.893], [7.198, 6.567, 14.121], [0.154, 1.912, 18.804], [6.031, 9.231, 17.067]]}, "structure_after_r2SCAN": {"cell_angstrom": [10.5, 10.5, 30.0], "elements": "Si Si O O Si O O Si O Si Si Si O O O O Si Si O O O O Si O O O O O Si O Si O O O O O Si O Si O Si O O O O O O O O O Si O Si Si Si Si O Si O O O O O Si Si O O O O O O Si O Hf O Hf O O O O O O O O O Hf O Hf Hf O O O O O O Hf Hf O Hf Hf O O O O O O Hf Hf O Hf Hf Hf O O Hf O Hf O O Hf O Hf O O Hf Hf O Hf O O O O O O Hf O O O O Hf O Hf O O O O O Ta Ta O O Ca O O O O O O O Ta O Ta O Ta Ca O O O Ta", "tags": "0110000100011010001011010101101001010110101110000001011100011110110101012221211111212112122112121111211222211121222122222222121122211122112211111111111111111111111111111", "positions_angstrom": [[4.136, 7.156, 6.59], [7.454, 10.241, 12.218], [7.842, 3.188, 11.642], [8.192, 3.64, 8.909], [0.783, 10.255, 6.242], [3.46, 0.611, 9.274], [5.888, 6.121, 8.809], [3.914, 6.571, 11.889], [10.328, 5.417, 8.187], [1.398, 2.364, 6.736], [1.23, 7.497, 6.161], [6.706, 7.457, 12.812], [8.604, 9.5, 11.312], [1.045, 3.868, 6.312], [2.604, 2.894, 10.332], [9.166, 0.664, 9.107], [3.33, 0.616, 7.667], [4.938, 7.411, 9.206], [2.309, 6.23, 15.478], [4.761, 0.127, 7.128], [5.113, 1.656, 13.511], [6.823, 9.05, 13.145], [5.347, 4.935, 7.787], [3.465, 0.814, 11.778], [4.253, 4.158, 8.696], [5.183, 6.932, 12.917], [7.31, 9.97, 7.343], [1.142, 6.258, 10.219], [8.918, 7.93, 11.046], [4.71, 5.647, 6.471], [8.804, 3.686, 10.418], [0.608, 2.029, 8.117], [0.932, 1.259, 5.607], [1.104, 0.687, 10.378], [3.703, 7.352, 8.149], [3.964, 5.054, 11.258], [5.804, 9.42, 7.412], [5.077, 2.72, 10.939], [0.132, 4.263, 13.986], [8.168, 1.87, 6.962], [10.491, 1.49, 9.512], [9.794, 10.191, 6.839], [8.182, 0.932, 13.038], [6.189, 0.409, 11.438], [2.575, 6.965, 12.578], [0.265, 6.257, 5.718], [1.03, 7.616, 7.791], [5.348, 8.243, 6.343], [2.071, 10.156, 7.26], [5.714, 8.797, 8.915], [7.937, 3.423, 7.335], [10.085, 2.712, 10.458], [8.584, 0.428, 7.586], [2.618, 1.259, 10.478], [3.994, 3.767, 10.284], [0.206, 5.843, 11.485], [6.418, 3.913, 7.158], [10.377, 4.962, 6.625], [2.784, 7.264, 5.733], [4.359, 7.531, 10.665], [7.499, 7.189, 11.418], [9.375, 5.134, 10.854], [9.662, 3.05, 13.587], [0.256, 6.779, 8.956], [4.99, 1.41, 11.919], [10.086, 7.278, 12.037], [2.973, 2.084, 7.037], [9.498, 7.663, 9.544], [0.846, 8.879, 5.391], [0.811, 4.892, 12.636], [8.918, 4.305, 6.38], [8.182, 2.566, 13.122], [3.83, 0.379, 24.452], [10.449, 7.376, 22.989], [6.316, 2.127, 22.688], [6.881, 5.718, 20.416], [6.313, 5.626, 22.696], [4.847, 7.927, 16.48], [6.147, 4.83, 18.758], [6.277, 3.859, 21.058], [7.349, 5.513, 16.381], [7.989, 7.574, 20.031], [1.064, 9.125, 22.696], [8.156, 2.301, 19.072], [1.062, 5.627, 22.702], [9.756, 6.936, 19.105], [2.926, 2.25, 19.118], [2.536, 2.127, 24.08], [3.96, 0.507, 19.406], [9.078, 3.875, 24.457], [9.039, 2.132, 22.493], [5.37, 0.325, 20.886], [2.599, 0.336, 20.866], [3.792, 2.134, 22.496], [5.124, 9.367, 18.718], [10.449, 3.877, 22.986], [1.426, 2.061, 20.465], [10.557, 0.483, 20.759], [7.893, 4.068, 17.722], [6.728, 1.985, 20.479], [6.314, 9.126, 22.693], [0.298, 7.378, 20.924], [1.028, 5.996, 18.844], [3.79, 9.125, 22.5], [3.827, 3.876, 24.455], [9.036, 5.626, 22.5], [2.535, 5.625, 24.085], [1.488, 9.11, 20.436], [5.877, 0.327, 15.986], [6.623, 9.058, 20.251], [2.535, 9.125, 24.084], [9.157, 0.489, 19.091], [9.078, 0.379, 24.447], [9.076, 7.376, 24.459], [7.784, 9.125, 24.081], [9.651, 0.168, 17.127], [10.452, 0.377, 22.98], [6.637, 3.875, 24.506], [3.787, 5.626, 22.499], [7.786, 2.127, 24.077], [3.827, 7.376, 24.454], [5.202, 0.377, 22.982], [6.639, 0.378, 24.506], [1.387, 3.875, 24.512], [1.98, 5.768, 20.552], [7.784, 5.625, 24.084], [6.563, 2.899, 16.813], [4.335, 3.78, 18.354], [1.389, 0.378, 24.507], [1.386, 7.378, 24.516], [6.636, 7.377, 24.509], [4.639, 4.922, 14.473], [2.4, 9.933, 18.482], [5.357, 2.033, 19.026], [5.198, 3.876, 22.981], [9.038, 9.123, 22.498], [0.909, 3.929, 20.904], [5.64, 7.311, 20.846], [1.064, 2.128, 22.693], [5.199, 7.374, 22.983], [4.35, 5.332, 16.918], [5.729, 6.288, 15.558], [7.531, 9.65, 18.358], [2.26, 3.984, 17.314], [2.732, 7.661, 20.073], [1.338, 3.645, 14.936], [9.635, 8.311, 14.588], [8.845, 6.97, 15.432], [0.929, 10.037, 17.189], [1.494, 8.702, 16.136], [9.92, 5.517, 14.703], [1.256, 7.742, 14.067], [4.098, 2.767, 15.997], [1.508, 1.171, 16.306], [10.565, 9.071, 18.904], [3.517, 4.859, 19.72], [7.833, 0.206, 20.624], [8.628, 5.218, 19.319], [7.281, 8.125, 16.066], [5.724, 2.136, 15.299], [7.152, 3.015, 14.273], [3.095, 4.606, 15.491], [9.568, 7.067, 17.154], [0.847, 2.791, 17.02], [2.854, 7.242, 17.597], [9.67, 3.539, 16.808], [7.302, 6.594, 14.058], [0.361, 1.94, 18.691], [6.182, 9.28, 17.0]]}, "run_times": ["melt and quench of 2 cells with the learned potential PET-MAD, 64 runs (169 atoms): 2,121 to 4,996 s each on 4 vCPUs (AMD EPYC, Intel Xeon).", "r²SCAN relaxation, 128 runs (169 atoms): 104 to 1,045 s each on 16 vCPUs (AMD EPYC, Intel Xeon).", "HSE06 single point, 4 runs (169 atoms): 406 to 755 s each on 16 vCPUs (AMD EPYC)."]}